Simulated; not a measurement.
{"formula": "Tl3SrGa3I8", "space_group": "R-3m", "property": "relaxed structure and formation energy", "method": {"name": "r²SCAN+rVV10", "program": "our DFT code"}, "notes": ["A learned potential took the relaxation's first steps, and DFT finished it. No distortion of lower symmetry was looked for, except any that an order of spins or orbitals brings, so the crystal may be unstable against one.", "The values with spin–orbit coupling rest on a further run, with no atom moved. All the others leave it out. In our tests on six compounds, our DFT code and VASP differed by 0.01 eV per atom on average in the coupling's effect on the formation energy.", "The hull is built from a list of measured and predicted phases of these elements, in the same method. Most of those were relaxed by a learned potential and then loosely by DFT, which in a few left the potential's cell as it was.", "Without spin–orbit coupling, which lowers free atoms of Tl, Pb, Bi and Po, the cohesive energy is too high.", "A label such as I1 counts that element's sites, in the structure's order.", "Our list of phases has no other structure of this formula, so none was compared.", "Without spin–orbit coupling, the gap in r²SCAN+rVV10 of a halide of Tl or Pb is typically about 10% too narrow.", "With spin–orbit coupling a gap in r²SCAN+rVV10 is usually too narrow, so it needn't be nearer the real one than the gap without."], "values": {"formation_energy_eV_per_atom": -0.769, "energy_above_hull_meV_per_atom": 90, "cohesive_energy_eV_per_atom": 2.75, "band_gap_eV": 1.76, "gap_is_direct": true, "least_direct_gap_eV": 1.76, "density_g_per_cm3": 5.27, "volume_Å3_per_atom": 40.41, "magnetic_order": "none", "formation_energy_with_spin_orbit_eV_per_atom": -0.728, "band_gap_with_spin_orbit_eV": 1.57, "least_direct_gap_with_spin_orbit_eV": 1.57, "dimensions_of_bonding": 3, "is_polar": false, "nearest_neighbours_Å": {"Ga–I": 3.27, "Sr–I": 3.29, "Tl–I": 3.46}, "neighbours": {"Tl": "6 I at 3.46 Å [TlI₆ octahedron, angles 85 to 95°]", "Sr": "6 I at 3.29 Å [SrI₆ octahedron]", "Ga": "6 I at 3.27 Å [GaI₆ octahedron]", "I1": "3 Ga at 3.27 Å and 3 Tl at 3.46 Å", "I2": "2 Ga at 3.27 Å, 1 Sr at 3.29 Å and 2 Tl at 3.46 Å"}, "lowest_mixture_of_other_formulas": [{"formula": "TlGaI3", "space_group": "P2_1/c", "share_of_atoms": 0.5, "formation_energy_eV_per_atom": -0.645, "structure_is_from": "Alexandria"}, {"formula": "TlSr2I5", "space_group": "P2_1/c", "share_of_atoms": 0.267, "formation_energy_eV_per_atom": -1.652, "structure_is_from": "the Materials Project"}, {"formula": "TlI", "space_group": "Cmcm", "share_of_atoms": 0.133, "formation_energy_eV_per_atom": -0.724, "structure_is_from": "the Materials Project"}, {"formula": "Ga", "share_of_atoms": 0.1}], "energy_above_that_mixture_meV_per_atom": 90}, "structure": {"cell": {"a": 9.369, "c": 23.922}, "sites": [["Tl", "9d", 0.5, 0, 0.5], ["Sr", "3a", 0, 0, 0], ["Ga", "9e", 0.5, 0, 0], ["I", "6c", 0, 0, 0.2568], ["I", "18h", 0.1677, 0.8323, 0.0771]], "relaxed_in": "r²SCAN+rVV10", "before_relaxation": {"source": "a calculated one from the Alexandria database", "space_group": "R-3m", "cell": {"a": 9.592, "c": 24.333}, "sites": [["Tl", "9d", 0.5, 0, 0.5], ["Sr", "3a", 0, 0, 0], ["Ga", "9e", 0.5, 0, 0], ["I", "6c", 0, 0, 0.2566], ["I", "18h", 0.165, 0.835, 0.0759]]}}, "notes_on_the_results": {"notes": ["Through its 6 I, Tl shares edges with 4 Tl, 2 Sr and 4 Ga, and corners with 6 Ga. Through its 6 I, Sr shares edges with 6 Tl and 6 Ga. Through its 6 I, Ga shares edges with 4 Tl, 2 Sr and 4 Ga, and corners with 6 Tl.", "The formation energy is relative to hcp Tl, fcc Sr (ferromagnetic in r²SCAN+rVV10, unlike the real metal; the moments lower that metal by about 8 meV per Sr atom), α-Ga and solid I₂.", "No moments survive from a start with parallel spins.", "The band gap is direct, at Γ."], "on_the_method": {"known_error": "On compounds with a large volume per atom in our tests, it missed measured formation enthalpies by 0.06 eV per atom and volumes by 1.7% on average. Its competing phases and elements may have used any of our builds. Put on one zero, their energies agreed within 0.13 meV per atom in nine of ten, but about one magnetic run in fifty ended in another state."}}, "run_times": {"relaxation_and_ground_state": ["The learned potential PET-MAD, first guess at the structure, which DFT may not use (15 atoms): 10 s on 4 vCPUs (AMD EPYC).", "Our DFT code, r²SCAN+rVV10 single point, 2 runs (15 atoms, 16 k-points): 20 s and 22 s (spin-polarised) on 4 vCPUs (Intel Xeon).", "Our DFT code, r²SCAN+rVV10 relaxation, 2 runs (15 atoms): 12 s (16 k-points, 6 steps) and 15 s (4×4×4 k-mesh, 3 steps) on 16 vCPUs (Intel Xeon).", "Our DFT code, r²SCAN+rVV10 single point with band energies (15 atoms, 16 k-points, bands at 26 k-points): 20 s on 16 vCPUs (Intel Xeon).", "Our DFT code, r²SCAN+rVV10 single point with band energies (15 atoms, 16 k-points, bands at 3 k-points): 20 s on 4 vCPUs (Intel Xeon).", "Our DFT code, r²SCAN+rVV10+SOC single point with band energies, 2 runs (15 atoms, 16 k-points): 8 s (with a search for the band edges over many further k-points) and 22 s (bands at 7 k-points) on 16 vCPUs.", "Together these used 25 vCPU-minutes."]}}